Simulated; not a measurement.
{"formula": "DyAs", "space_group": "Fm-3m", "property": "relaxed structure and ground state", "method": {"name": "rVV10", "program": "VASP 6.6.1", "in_general": "The crystal is relaxed with density functional theory in VASP, a plane-wave PAW code, using rVV10, a nonlocal van der Waals functional, with spin. DFT starts from a learned potential's guess (PET-MAD or PET-OMat) where that lies near the starting structure, and from the starting structure too where the guess goes far. A few collinear magnetic orders are tried wherever a moment survives, and the relaxation keeps the starting symmetry unless such an order lowers it. All this is at 0 K, for perfectly ordered crystals, without zero-point energy, spin–orbit coupling or a Hubbard U. VASP gives the energies, forces and stresses, and our own optimiser moves the atoms and the cell, with the stress corrected for the finite cutoff.", "caveats": ["Holding 4f in the core can leave false steps in formation energy against La and Lu, which keep it in the valence. We haven't measured them in rVV10. A frozen 4f shell overstates the lanthanides' contraction. In our r²SCAN tests against measured cells, insulators' volumes were typically 2% too large with Pr or Nd and 1 to 2% too small with Dy to Tm, against 0.5% too large with Y, La or Lu.", "Our PAW files hold the 4f electrons of Dy in the core, as those of a trivalent ion, so its 4f moments and levels are left out unless a method treats that shell by name."]}, "notes": ["Dy is calculated as trivalent, with its 4f electrons held in the core, so their moment and levels are left out.", "Holding 4f in the core can leave false steps in formation energy against La and Lu, which keep it in the valence. We haven't measured them in rVV10. A frozen 4f shell overstates the lanthanides' contraction. In our r²SCAN tests against measured cells, insulators' volumes were typically 2% too large with Pr or Nd and 1 to 2% too small with Dy to Tm, against 0.5% too large with Y, La or Lu."], "structure": {"cell": {"a": 5.854}, "sites": [["Dy", "4a", 0, 0, 0], ["As", "4b", 0.5, 0.5, 0.5]], "relaxed_in": "rVV10", "starting_structure": "a measured one from the Crystallography Open Database", "before_relaxation": {"space_group": "Fm-3m", "cell": {"a": 5.78}, "sites": [["Dy", "4a", 0, 0, 0], ["As", "4b", 0.5, 0.5, 0.5]]}}, "values": {"volume_Å3_per_atom": 25.08, "density_g_per_cm3": 7.86, "formation_energy_eV_per_atom": -1.498, "band_gap_eV": 0.0, "magnetic_order_without_4f_moments": "none"}, "measured": ["Measured at an unlisted temperature: a = 5.780 Å (Wyckoff, Crystal Structures, volume 1, 1963; COD 9008623). The relaxed volume is 3.9% larger."], "notes_on_the_results": {"notes": ["Relaxed DyAs: space group Fm-3m, 2 atoms in the primitive cell, 25.08 Å³ per atom, 7.86 g/cm³", "Neighbours: Dy has 6 As at 2.93 Å [DyAs₆ octahedron]. As has 6 Dy at 2.93 Å.", "Formation energy: −1.498 eV per atom, from hcp Dy (space group P6_3/mmc) and grey As (space group R-3m).", "Magnetism: no moments. No lower state came from starting with parallel spins. Dy's 4f moment is left out, since its 4f electrons are held in the core.", "Band gap (rVV10): none, so it is a metal. Its electrons could fill whole bands, but these overlap the next by at least 0.90 eV. The density of states at the Fermi level, averaged over about 0.1 eV, is 0.11 per eV per atom."]}, "run_times": {"this_calculation": ["VASP, rVV10 single point, 3 runs (2 atoms, light settings): from 10 s (5×5×5 k-mesh, spin-polarised) to 16 s (9×9×9 k-mesh) on 16 vCPUs, summing to 40 s.", "The learned potential PET-OMat, finite-difference Hessian to precondition DFT's relaxation, 2 runs (2 atoms): 13 to 14 s each on 4 vCPUs (Intel Xeon).", "VASP, rVV10 relaxation, 2 runs (2 atoms, 3 steps): 30 s (1,024 k-points) and 49 s (13×13×13 k-mesh) on 16 vCPUs.", "VASP, rVV10 single point with band energies (2 atoms, 1,024 k-points, bands at 96 k-points): 28 s on 16 vCPUs (Intel Xeon).", "Together these used 41 vCPU-minutes."]}}